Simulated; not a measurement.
{"formula": "Na2AgPmBr6", "space_group": "R3", "property": "refractive index and optical absorption", "method": {"name": "r²SCAN+rVV10 by independent particles, moved to HSE06's gap, without excitons, local fields, phonons or spin–orbit coupling", "program": "our DFT code", "known_error": "We have no test with 4f electrons held in the core, and in our tests on 54 other crystals with direct gaps over 1.2 eV, it missed the refractive index measured below the gap by 3% on average."}, "notes": ["The 4f electrons of Pm are held in the core, so every transition from or to them is missing, and the real crystal can absorb light below these onsets.", "The onsets rest on HSE06's gap, which is too narrow in such halides, and leave out excitons, which lower a real edge and so take back part of that error. In our tests on five, that gap lay from 1.5 eV under the measured edge of absorption to 0.3 above it.", "Coordinates of k are in the reciprocal axes of the conventional cell.", "The remaining notes are on the crystal's structure and ground state.", "Pm is calculated as trivalent, with its 4f electrons held in the core, so their moment and levels are left out. Its PAW file is pslibrary's, regenerated with an added f projector that was set by agreement with VASP.", "r²SCAN+rVV10 puts Cu's and Ag's filled d levels too high, so such a compound's gap is typically 1 to 2 eV too narrow, and can close."], "structure": {"cell": {"a": 7.263, "c": 19.662}, "sites": [["Na", "3a", 0, 0, 0], ["Na", "3a", 0, 0, 0.4941], ["Ag", "3a", 0, 0, 0.1967], ["Pm", "3a", 0, 0, 0.6891], ["Br", "9b", 0.0261, 0.6725, 0.2629], ["Br", "9b", 0.0318, 0.3491, 0.7648]], "relaxed_in": "r²SCAN+rVV10", "starting_structure": "a calculated one from the Alexandria database"}, "values": {"refractive_index_at_long_wavelengths": 1.85, "electronic_permittivity": 3.41, "refractive_index_at_589_nm": 1.89, "birefringence_at_long_wavelengths": 0.0, "birefringence_at_589_nm": 0.001, "abbe_number": 27, "onset_of_direct_absorption_at_1_per_μm_eV": 4.65, "onset_above_band_gap_eV": 0.18, "onset_of_direct_absorption_at_10_per_μm_eV": 4.81, "direct_absorption_at_589_nm_per_μm": 0, "efficiency_of_an_ideal_solar_cell_0.5_μm_thick_by_direct_absorption_percent": 0.0}, "ground_state": {"method": "r²SCAN+rVV10", "program": "our DFT code", "energy_above_hull_meV_per_atom": 41, "magnetic_order_without_4f_moments": "none"}, "notes_on_the_results": {"notes": ["Every transition is moved up by 0.89 eV, which makes the least direct gap 4.59 eV, as in HSE06. The band gap in HSE06 is 4.47 eV, and without phonons nothing is absorbed between the two.", "The transition across r²SCAN+rVV10's least direct gap, at the zone-boundary point k = (0, 0.5, 1), is weak: its Kane energy 2|p|²/m is 0.03 eV, as a mean over polarisations (0.03 across c and 0.04 along c). The first transition at that point whose mean Kane energy is 1 eV or more lies 1.47 eV higher.", "The polarisations' onsets lie close together: their spread, from where one reaches 1 per μm to where all do, is 0.01 eV.", "Up to 12 eV, the mean ε₂, smoothed by 0.1 eV, has 5 peaks, of which the lowest in energy and the most prominent are 2.1 at 5.2 eV, 3.9 at 6.2 eV, 4.2 at 7.0 eV and 4.2 at 8.0 eV."]}, "run_times": {"this_property": ["Our DFT code, HSE06 single point with band energies (10 atoms, 16 k-points, bands at 3 k-points): 33 s on 16 vCPUs (AMD EPYC).", "Our DFT code, r²SCAN+rVV10 single point with independent-particle optics (10 atoms, 4×4×4 k-mesh, 103 bands, k·p interpolation between the k-points): 32 s on 4 vCPUs (AMD EPYC).", "Our DFT code, r²SCAN+rVV10 single point with independent-particle optics (10 atoms, 4×4×4 k-mesh, 1 k-point for the optics, 31 empty bands): 32 s on 4 vCPUs (AMD EPYC).", "Together these used 13 vCPU-minutes."]}}